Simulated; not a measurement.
{"formula": "YPd6O8", "space_group": "Fm-3m", "property": "relaxed structure and formation energy", "method": {"name": "r²SCAN", "program": "dft", "known_error": "On oxides and halides in our tests, it missed measured formation enthalpies by 0.07 eV per atom and volumes by 1% on average. Its competing phases and elements may have used any of our builds. Put on one zero, their energies agreed within 0.13 meV per atom in nine of ten, but about one magnetic run in fifty ended in another state."}, "notes": ["A learned potential took the relaxation's first steps, and DFT finished it. No distortion of lower symmetry was looked for, except any that an order of spins or orbitals brings, so the crystal may be unstable against one.", "The hull is built from a list of measured and predicted phases of these elements, in the same method. Most of those were relaxed by a learned potential and then loosely by DFT, which in a few left the potential's cell as it was.", "In our tests the cohesive energies of 22 transition metals missed by 0.4 eV per atom on average, and a compound carries its elements' errors in proportion.", "The states at the Fermi level are averaged over about 0.1 eV.", "The formation energy is relative to hcp Y (ferromagnetic in r²SCAN, unlike the real metal; the moments lower that metal by about 40 meV per Y atom), fcc Pd (ferromagnetic in r²SCAN, unlike the real metal; the moments lower that metal by about 10 meV per Pd atom) and O₂ molecules.", "Our list of phases has no other structure of this formula, so none was compared.", "Without a U, r²SCAN can turn an insulating oxide or halide with moments into a metal.", "r²SCAN can give a metal moments that are too large, or that the real one lacks, and can choose the wrong order."], "caution": "Some of these results are doubtful; see the notes after them.", "values": {"formation_energy_eV_per_atom": -1.144, "energy_above_hull_meV_per_atom": 12, "cohesive_energy_eV_per_atom": 4.57, "band_gap_eV": 0.0, "states_at_fermi_level_per_eV_per_atom": 0.63, "unenhanced_sommerfeld_coefficient_mJ_per_K2_per_mol_of_atoms": 1.49, "density_g_per_cm3": 6.44, "volume_Å3_per_atom": 14.7, "magnetic_order": "ferromagnetic", "kind_of_order_is_decided_in_this_method": false, "net_moment_μB_per_formula_unit": 0.74, "dimensions_of_bonding": 3, "is_polar": false, "nearest_neighbours_Å": {"Pd–O": 2.0, "Y–O": 2.34}, "neighbours": {"Y": "8 O at 2.34 Å [YO₈ cube]", "Pd": "4 O at 2.00 Å [PdO₄ square, angles 85 to 95°]", "O": "3 Pd at 2.00 Å and 1 Y at 2.34 Å"}, "shortest_distances_of_other_pairs_Å": {"Y–Pd": 3.39, "Pd–Pd": 3.39}, "lowest_mixture_of_other_formulas": [{"formula": "PdO", "space_group": "P4_2/mmc", "share_of_atoms": 0.533, "formation_energy_eV_per_atom": -0.586, "structure_is_from": "the Materials Project"}, {"formula": "YPd2O4", "space_group": "I4_1/a", "share_of_atoms": 0.467, "formation_energy_eV_per_atom": -1.806, "structure_is_from": "the Materials Project"}], "energy_above_that_mixture_meV_per_atom": 12}, "structure": {"cell": {"a": 9.589}, "sites": [["Y", "4a", 0, 0, 0], ["Pd", "24d", 0, 0.25, 0.25], ["O", "32f", 0.1411, 0.1411, 0.1411]], "relaxed_in": "r²SCAN", "before_relaxation": {"source": "a guess, made by putting other elements into another crystal's structure, and relaxing or resizing it with learned potentials", "space_group": "Fm-3m", "cell": {"a": 9.59}, "sites": [["Y", "4a", 0, 0, 0], ["Pd", "24d", 0, 0.25, 0.25], ["O", "32f", 0.1404, 0.1404, 0.1404]]}}, "notes_on_the_results": {"notes": ["Through its 8 O, Y shares edges with 12 Pd. Through its 4 O, Pd shares edges with 2 Y, and corners with 8 Pd (Pd–O–Pd 116°).", "The relaxed crystal is itself among the listed phases, one built by analogy with a form of TlPd₆O₈.", "The magnetic order is undecided, since the lowest states are too close to rank with confidence.", "Its Fermi level lies about 0.2 eV below a gap of about 1.3 eV, with 1 hole between them for every 15 atoms."]}, "run_times": {"relaxation_and_ground_state": ["The learned potential PET-MAD, first guess at the structure, which DFT may not use (15 atoms): 10 s on 4 vCPUs (AMD EPYC).", "r²SCAN single point, 8 runs (15 atoms): from 6 s (5×5×5 k-mesh, light settings) to 19 s (5×5×5 k-mesh, spin-polarised, light settings) on 4 vCPUs (AMD EPYC), summing to 1.7 min.", "r²SCAN single point, 3 runs (30 atoms, 64 k-points, spin-polarised, light settings): 29 to 33 s each on 16 vCPUs (AMD EPYC), summing to 93 s.", "r²SCAN relaxation (15 atoms, 6×6×6 k-mesh, spin-polarised, 4 steps): 12 s on 16 vCPUs (AMD EPYC).", "r²SCAN single point with band energies, 3 runs (15 atoms, 432 k-points, spin-polarised): from 7 s (bands at 17 k-points) to 9 s (bands at 12 k-points) on 16 vCPUs (AMD EPYC), summing to 24 s.", "Together these used 42 vCPU-minutes."]}}